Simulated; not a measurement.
{"material": "amorphous Al₀.₈Ta₀.₂O₁.₇ on Ge", "family": "amorphous insulators on silicon, germanium and other cubic channels", "design": {"channel": "Ge", "host": "Al", "guest": "Ta", "share": 0.2, "nitrogen": 0}, "what": "one cell of amorphous Al₀.₈Ta₀.₂O₁.₇", "formula": "Al35Ta9O75", "method": "Quenched from the melt with the learned potential PET-MAD, which also gave the vibrations, and relaxed with its cell in r²SCAN (our DFT code). The gap with vibrations is from one snapshot, so its difference from the gap at rest is noisy. A gap is at Γ. It passes over one filled level for every 20 anions, and up to as many empty ones that are spread over fewer than ten atoms. The number of empty levels that are passed over is 3 in r²SCAN, 3 in HSE06, and in dielectric-dependent PBE0 3 at rest and 0 in the snapshot. So those four gaps may not all end on the same level. With no empty level passed over in each, and the same filled ones, the gaps would be 3.94, 5.08, 6.63 and 6.71 eV. Our DFT code is version 0.2.0, and VASP is version 6.6.1, in our patched build r10. PET-MAD gives forces in two ways, as the gradient of its energy and by a quicker direct prediction, which needn't agree with it. This cell was quenched with the gradient, and the glasses in the method's own check against measurements with the direct forces. The optical permittivity is from r²SCAN in VASP.", "check_against_measurements": {"summary": "This method failed its check, against internal photoemission from one group on 12 channels and photoemission from seven groups on silicon. Between channels, a change in the insulator's conduction edge over the channel's valence edge was 0.68 eV off (root mean square), where 0.5 was allowed and predicting no change gives 0.70. A change of insulator was 0.69 eV off for electrons, against 0.64, and 0.87 for holes, against 0.92. Without silica, both were about twice as far off as predicting no change. Against internal photoemission, the conduction edges of insulators other than silica lay 0.5 eV too low on silicon, on average, and 0.5 eV too high on germanium. Barriers for holes were 0.7 eV too high on average, and Al₂O₃'s and HfO₂'s on silicon 0.9 to 2.3 eV too high. Nine of the alloy channels weren't compared, SiGe among them. The channel's gap, which the barrier for electrons subtracts, is unchecked, as are the density, the permittivity and the bonds.", "properties": {}}, "caveats": ["By our own rule, a cell is partly crystallised if its cations' strongest Bragg peak is over half a perfect crystal's. Glassy ones have 0.15 to 0.4 of it, and some lie between.", "The hybrid's gaps of these glasses can miss those of real films by about 2 eV either way. Silica's is 9.9 eV against a measured 8.9 (Afanas'ev and Stesmans, 2000)."], "quench_ps": 13.8, "partly_crystallised": false, "density_g_cm3": 4.352, "optical_permittivity_zz": 3.041, "gap_ev": {"r2scan": 4.393, "hse06": 5.546, "dielectric_dependent_pbe0": 7.096, "dielectric_dependent_pbe0_with_vibrations": 6.706}, "cations": {"Al": {"anions_around": 4.457, "median_bond_angstrom": 1.805}, "Ta": {"anions_around": 6.0, "median_bond_angstrom": 2.021}}, "largest_force_left_ev_angstrom": 0.035, "structure_from_learned_potential": {"lattice_angstrom": [[11.414, 0.0, 0.0], [0.0, 11.414, 0.0], [0.0, 0.0, 11.414]], "sites_fractional": [["O", 0.9863, 0.5532, 0.8721], ["O", 0.6775, 0.1073, 0.7494], ["O", 0.3634, 0.9238, 0.5782], ["O", 0.199, 0.4034, 0.8855], ["O", 0.0411, 0.5978, 0.3205], ["O", 0.9837, 0.3191, 0.5004], ["O", 0.4041, 0.6308, 0.1185], ["Ta", 0.1831, 0.367, 0.0524], ["O", 0.6509, 0.541, 0.1424], ["O", 0.0793, 0.9331, 0.0151], ["O", 0.2644, 0.1301, 0.6808], ["O", 0.469, 0.0177, 0.7628], ["O", 0.2458, 0.3689, 0.576], ["O", 0.0122, 0.7844, 0.8187], ["Al", 0.6658, 0.4842, 0.8714], ["O", 0.1982, 0.0717, 0.9046], ["Al", 0.5674, 0.0786, 0.6542], ["Al", 0.0485, 0.4223, 0.8471], ["O", 0.359, 0.4948, 0.7436], ["Ta", 0.7224, 0.2169, 0.8595], ["O", 0.9392, 0.7065, 0.0615], ["Al", 0.7482, 0.1956, 0.2527], ["Ta", 0.3331, 0.2355, 0.5339], ["Al", 0.3734, 0.4208, 0.8787], ["Al", 0.0953, 0.4054, 0.5769], ["O", 0.3958, 0.539, 0.4884], ["Al", 0.026, 0.6792, 0.9371], ["O", 0.0792, 0.3554, 0.2054], ["O", 0.3807, 0.8803, 0.3362], ["Al", 0.92, 0.0716, 0.7091], ["Al", 0.6691, 0.7211, 0.8572], ["Al", 0.1092, 0.9805, 0.3082], ["O", 0.1778, 0.7249, 0.9612], ["O", 0.518, 0.7808, 0.8651], ["Ta", 0.1365, 0.8975, 0.8564], ["O", 0.6296, 0.2375, 0.3464], ["Al", 0.9347, 0.0274, 0.9934], ["O", 0.2187, 0.1409, 0.4732], ["O", 0.3394, 0.4279, 0.0419], ["O", 0.1447, 0.5368, 0.1039], ["Al", 0.162, 0.0374, 0.5806], ["O", 0.589, 0.2015, 0.9459], ["Al", 0.6707, 0.4014, 0.6155], ["O", 0.8103, 0.7393, 0.6367], ["O", 0.4971, 0.4484, 0.2913], ["Al", 0.7243, 0.8806, 0.5693], ["O", 0.6142, 0.9486, 0.994], ["O", 0.6731, 0.115, 0.1488], ["O", 0.6459, 0.3641, 0.7621], ["Al", 0.2437, 0.6559, 0.0859], ["Al", 0.1325, 0.7151, 0.3352], ["O", 0.7882, 0.7247, 0.2155], ["Al", 0.2918, 0.8561, 0.4608], ["Al", 0.4918, 0.2785, 0.2845], ["O", 0.1324, 0.5525, 0.5924], ["O", 0.5304, 0.6859, 0.3235], ["O", 0.5207, 0.4723, 0.94], ["O", 0.407, 0.8669, 0.1203], ["Al", 0.0267, 0.5072, 0.205], ["O", 0.4861, 0.1955, 0.595], ["O", 0.3845, 0.278, 0.3898], ["Al", 0.6673, 0.7759, 0.3066], ["Al", 0.8863, 0.3323, 0.6348], ["O", 0.0119, 0.0949, 0.5799], ["O", 0.161, 0.9396, 0.4479], ["O", 0.9803, 0.0064, 0.8386], ["O", 0.7735, 0.8266, 0.8605], ["Al", 0.3739, 0.9914, 0.2282], ["Al", 0.5227, 0.5504, 0.4061], ["O", 0.5854, 0.8438, 0.6479], ["O", 0.4141, 0.0672, 0.9914], ["O", 0.8603, 0.2698, 0.1789], ["O", 0.2312, 0.7177, 0.4558], ["O", 0.4504, 0.1224, 0.2165], ["Ta", 0.5054, 0.4847, 0.1163], ["O", 0.8228, 0.1307, 0.9563], ["Al", 0.0067, 0.2184, 0.2025], ["O", 0.0378, 0.1221, 0.3214], ["Al", 0.8741, 0.8259, 0.7502], ["O", 0.2202, 0.0101, 0.2004], ["O", 0.8887, 0.4959, 0.1338], ["Ta", 0.4343, 0.846, 0.7057], ["O", 0.3458, 0.7132, 0.6741], ["O", 0.8142, 0.4719, 0.6359], ["O", 0.0207, 0.122, 0.0879], ["Ta", 0.3399, 0.1173, 0.8277], ["O", 0.6313, 0.5263, 0.5223], ["Al", 0.7009, 0.966, 0.1207], ["O", 0.0147, 0.3444, 0.9829], ["O", 0.7223, 0.8077, 0.4395], ["Al", 0.7924, 0.6168, 0.0977], ["O", 0.8706, 0.2155, 0.7365], ["Al", 0.1641, 0.0694, 0.062], ["O", 0.843, 0.9488, 0.6548], ["O", 0.3211, 0.8908, 0.8538], ["O", 0.1475, 0.9345, 0.6978], ["O", 0.8253, 0.1447, 0.385], ["O", 0.3815, 0.2678, 0.8465], ["O", 0.2445, 0.7257, 0.2245], ["O", 0.6511, 0.0323, 0.5311], ["Al", 0.4053, 0.7495, 0.2396], ["Al", 0.8744, 0.366, 0.0504], ["Al", 0.7398, 0.6081, 0.6253], ["Al", 0.6946, 0.1654, 0.4694], ["O", 0.0346, 0.8439, 0.2746], ["Al", 0.9679, 0.1707, 0.4516], ["O", 0.6208, 0.8904, 0.2221], ["O", 0.5216, 0.3109, 0.1335], ["Ta", 0.4632, 0.9058, 0.9704], ["O", 0.7222, 0.6145, 0.9571], ["O", 0.7675, 0.3774, 0.943], ["O", 0.2269, 0.2152, 0.0806], ["Ta", 0.2955, 0.5662, 0.6108], ["Al", 0.53, 0.1618, 0.0807], ["O", 0.0237, 0.3718, 0.707], ["O", 0.7416, 0.2806, 0.5563], ["Al", 0.9165, 0.8105, 0.1726], ["O", 0.6531, 0.6012, 0.7552], ["O", 0.8545, 0.9406, 0.1071]]}, "structure_after_r2scan": {"lattice_angstrom": [[11.32, 0.1, -0.528], [0.1, 11.304, 0.27], [-0.528, 0.27, 11.282]], "sites_fractional": [["O", 0.9689, 0.5627, 0.8672], ["O", 0.6424, 0.1232, 0.7289], ["O", 0.406, 0.9547, 0.5779], ["O", 0.1887, 0.4077, 0.8838], ["O", 0.0628, 0.5758, 0.3329], ["O", 0.9729, 0.3262, 0.4962], ["O", 0.4227, 0.648, 0.1042], ["Ta", 0.1793, 0.366, 0.0526], ["O", 0.6607, 0.5358, 0.1608], ["O", 0.1024, 0.9283, 0.0237], ["O", 0.2667, 0.1425, 0.6784], ["O", 0.4622, 0.0223, 0.7714], ["O", 0.2355, 0.3898, 0.5628], ["O", 0.0234, 0.7862, 0.8131], ["Al", 0.6561, 0.4846, 0.8732], ["O", 0.2175, 0.064, 0.9099], ["Al", 0.5272, 0.0661, 0.6263], ["Al", 0.0351, 0.4338, 0.8404], ["O", 0.3405, 0.5286, 0.7482], ["Ta", 0.7082, 0.2161, 0.8412], ["O", 0.9432, 0.7019, 0.072], ["Al", 0.7508, 0.1937, 0.2582], ["Ta", 0.3061, 0.2511, 0.514], ["Al", 0.3591, 0.4369, 0.8793], ["Al", 0.0822, 0.4212, 0.5717], ["O", 0.3874, 0.5322, 0.4898], ["Al", 0.0179, 0.6816, 0.9419], ["O", 0.084, 0.3343, 0.2061], ["O", 0.3863, 0.8729, 0.3496], ["Al", 0.9195, 0.0692, 0.7091], ["Al", 0.6815, 0.722, 0.8595], ["Al", 0.1147, 0.9729, 0.3229], ["O", 0.1772, 0.7129, 0.9662], ["O", 0.5337, 0.7727, 0.8808], ["Ta", 0.1586, 0.8846, 0.87], ["O", 0.6274, 0.2387, 0.3373], ["Al", 0.9606, 0.0185, 0.9848], ["O", 0.1637, 0.1732, 0.4763], ["O", 0.3259, 0.4648, 0.0404], ["O", 0.1393, 0.5268, 0.1122], ["Al", 0.1647, 0.0423, 0.5953], ["O", 0.6038, 0.1923, 0.9537], ["Al", 0.6605, 0.4, 0.615], ["O", 0.8028, 0.739, 0.6229], ["O", 0.4842, 0.444, 0.2885], ["Al", 0.71, 0.8876, 0.5603], ["O", 0.6343, 0.9357, 0.99], ["O", 0.6779, 0.0996, 0.1588], ["O", 0.6242, 0.3662, 0.7585], ["Al", 0.2595, 0.627, 0.0853], ["Al", 0.1493, 0.6996, 0.3269], ["O", 0.7901, 0.731, 0.2172], ["Al", 0.3174, 0.8545, 0.4871], ["Al", 0.4762, 0.2722, 0.2792], ["O", 0.1187, 0.5691, 0.5915], ["O", 0.5316, 0.6775, 0.3301], ["O", 0.5164, 0.4745, 0.9422], ["O", 0.3582, 0.8897, 0.1235], ["Al", 0.037, 0.489, 0.2164], ["O", 0.4615, 0.2057, 0.5765], ["O", 0.3505, 0.275, 0.3622], ["Al", 0.6589, 0.7684, 0.2929], ["Al", 0.8808, 0.329, 0.6285], ["O", 0.0103, 0.0887, 0.5911], ["O", 0.1857, 0.9502, 0.4683], ["O", 0.9992, 0.0065, 0.8365], ["O", 0.8011, 0.8103, 0.8621], ["Al", 0.3693, 0.9923, 0.2425], ["Al", 0.5074, 0.5446, 0.4063], ["O", 0.598, 0.8498, 0.6731], ["O", 0.4387, 0.0552, 0.9967], ["O", 0.8587, 0.2552, 0.1686], ["O", 0.2355, 0.7217, 0.4599], ["O", 0.4543, 0.1173, 0.2233], ["Ta", 0.511, 0.4908, 0.1181], ["O", 0.8195, 0.1033, 0.9453], ["Al", 0.0075, 0.1993, 0.1959], ["O", 0.0174, 0.0987, 0.3181], ["Al", 0.8782, 0.8185, 0.7398], ["O", 0.216, 0.0289, 0.2244], ["O", 0.8921, 0.4868, 0.1438], ["Ta", 0.4475, 0.8521, 0.7315], ["O", 0.3572, 0.7445, 0.6399], ["O", 0.8063, 0.466, 0.6497], ["O", 0.0358, 0.1282, 0.0704], ["Ta", 0.3492, 0.1262, 0.8375], ["O", 0.6234, 0.5296, 0.524], ["Al", 0.7438, 0.0212, 0.051], ["O", 0.0101, 0.3508, 0.9787], ["O", 0.7023, 0.8402, 0.4168], ["Al", 0.7954, 0.614, 0.11], ["O", 0.8633, 0.2108, 0.7388], ["Al", 0.1822, 0.0689, 0.0663], ["O", 0.8341, 0.9515, 0.6535], ["O", 0.3415, 0.8628, 0.881], ["O", 0.1797, 0.9288, 0.7108], ["O", 0.8289, 0.1507, 0.3995], ["O", 0.3804, 0.2812, 0.8572], ["O", 0.2629, 0.6931, 0.2282], ["O", 0.6334, 0.0366, 0.5221], ["Al", 0.4126, 0.7594, 0.2339], ["Al", 0.8749, 0.3676, 0.0495], ["Al", 0.734, 0.6054, 0.6299], ["Al", 0.6951, 0.1663, 0.4702], ["O", 0.0513, 0.8324, 0.2809], ["Al", 0.9878, 0.1733, 0.4537], ["O", 0.5582, 0.8271, 0.1717], ["O", 0.5089, 0.31, 0.1267], ["Ta", 0.4852, 0.8812, 0.0127], ["O", 0.7209, 0.6069, 0.9672], ["O", 0.7641, 0.3717, 0.9356], ["O", 0.2484, 0.218, 0.0757], ["Ta", 0.2836, 0.5876, 0.5944], ["Al", 0.5305, 0.1577, 0.0864], ["O", 0.0205, 0.3752, 0.7025], ["O", 0.7315, 0.2856, 0.5546], ["Al", 0.9221, 0.8085, 0.1764], ["O", 0.6538, 0.6048, 0.7568], ["O", 0.8782, 0.9449, 0.1024]]}, "run_times": ["r²SCAN and HSE06 on the channel's crystal in our DFT code (8 atoms): 44 s on 16 vCPUs (Intel Xeon).", "melt and quench of the insulator on the channel with PET-MAD, 10 runs (239 atoms): 634 to 2,091 s each on 16 vCPUs (AMD EPYC, Intel Xeon).", "r²SCAN relaxation of the stack in our DFT code, 10 runs (239 atoms): 152 to 1,148 s each on 16 vCPUs (AMD EPYC, Intel Xeon).", "melt, quench and vibrations of the glass with PET-MAD, on its energy's gradient, 6 runs (119 atoms): 4,141 to 4,448 s each on 4 vCPUs (AMD EPYC).", "r²SCAN relaxation of the glass in our DFT code, 6 runs (119 atoms): 109 to 292 s each on 16 vCPUs (AMD EPYC).", "levels of the glass in our DFT code, once with HSE06 and twice with dielectric-dependent PBE0, 6 runs (119 atoms): 168 to 453 s each on 16 vCPUs (AMD EPYC, Intel Xeon)."]}